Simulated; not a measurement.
{"formula": "EuS", "space_group": "Fm-3m", "property": "sound speeds, the Debye temperature, and rough estimates of the thermal conductivity", "method": {"name": "Christoffel's equation for sound, starting from the crystal as relaxed in LAK", "program": "VASP 6.6.1", "run_in": "LAK", "by_quantity": ["Debye temperature, longitudinal speed of sound, transverse speed of sound: LAK, from the elastic constants"], "in_general": "The elastic constants, from strained cells in the ground state's own method, give the speeds and the Debye temperature. Cahill's model gives the conductivity of a glass, and Slack's formula a rough one for the crystal, with no scattering calculated and the anharmonicity guessed from Poisson's ratio. In our test on 51 measured crystals, with r²SCAN's elastic constants, Slack's was typically off by a factor of 2.6, either way. The ground state's own program gives the stresses. Our own scripts fit the elastic constants to them, and apply the published formulas.", "caveats": ["The ground state's runs didn't search the filling of the open d or f shell, so a state of lower energy, perhaps with a gap, may have been missed."]}, "caution": "Some of these results are doubtful; see the notes after them.", "values": {"longitudinal_sound_speed_of_a_polycrystal_in_km/s": 4.32, "shear_sound_speed_of_a_polycrystal_in_km/s": 2.61, "Debye_mean_of_the_sound_speeds_in_km/s": 2.85, "highest_sound_speed_in_any_direction_in_km/s": 4.83, "lowest_sound_speed_in_any_direction_in_km/s": 2.27, "acoustic_impedance_of_a_polycrystal_in_MRayl": 25.0, "Debye_temperature_from_the_elastic_constants_in_K": 285, "least_lattice_thermal_conductivity_at_300_K_by_Cahill's_model_in_W/(m_K)": 0.57, "lattice_thermal_conductivity_at_300_K_by_Slack's_formula_in_W/(m_K)": null}, "structure": {"cell": {"a": 5.956}, "sites": [["Eu", "4a", 0, 0, 0], ["S", "4b", 0.5, 0.5, 0.5]], "relaxed_in": "LAK", "starting_structure": "a measured one from the Crystallography Open Database"}, "notes_on_the_results": {"notes": ["Sound, from the elastic constants by VASP's LAK: in a polycrystal 4.32 km/s lengthwise and 2.61 in shear, from a bulk modulus of 55.4 GPa, a shear modulus of 39.5 GPa and a density of 5.78 g/cm³. Its acoustic impedance is 25.0 MRayl.", "The three waves' speeds in km/s are 4.83, 2.27 and 2.27 along a. Over all directions they range from 2.27 to 4.83.", "Debye temperature: 285 K, from a mean speed of 2.85 km/s, which is over the single crystal's directions and weights the slowest waves most.", "Cahill's model gives 0.57 W/(m K) at 300 K for the conductivity that its lattice would have as a glass, which is roughly the least that it could have.", "In LAK it is a metal, whose electrons carry and scatter heat, so Slack's estimate is left out.", "The constants are rough, as the moments change abruptly under strain."], "on_the_method": {"caveats": ["The constants are rough, as the moments change abruptly under strain."]}}, "run_times": {"this_calculation": ["The learned potential PET-OMat, finite-difference Hessian to precondition DFT's relaxation, 3 runs (2 atoms): 1 s each on 4 vCPUs (AMD EPYC), summing to 3 s.", "VASP, LAK relaxation in a fixed cell for the elastic constants, 2 runs (2 atoms, 19×19×19 k-mesh, spin-polarised, 1 step): 22 to 24 min each on 32 vCPUs (AMD EPYC).", "VASP, LAK relaxation in a fixed cell for the elastic constants (2 atoms, 19×19×19 k-mesh, spin-polarised, 1 step): 8.4 min on 16 vCPUs (AMD EPYC).", "Together these used 27 vCPU-hours."]}}